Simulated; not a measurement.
{"formula": "ZnInGa3", "space_group": "I4mm", "property": "orbital make-up of the electronic states", "method": {"name": "r²SCAN, with Löwdin's projections of the states", "program": "our DFT code", "known_error": "In our tests on 61 crystals, our DFT code and VASP agreed within 0.05 eV on a centre and 1 point on a share nine times in ten, but another choice of orbitals often changes a share by 10 to 60% of itself, and typically moves a centre by 0.1 eV, or by 0.3 for an early metal's d and 0.7 for a metal's p."}, "notes": ["Our DFT code projects the states on free atoms' orbitals, made orthogonal by Löwdin's method, and our own script averages over energy, so counts and shares are approximate.", "A shell's centre is the mean energy of the middle 80% of its filled states, over all its element's atoms, and its marks are the means around their 10% and 90% points. Its count includes its share of the bonds, so a formally empty shell has one too.", "In our tests against measurement (in arXiv:1505.05245 and arXiv:2007.11150), r²SCAN put the d states of Zn and Cd 1.6 to 3.2 eV too high.", "Energies are from the Fermi level, and states are counted down to −17 eV. A shell may have gaps between its marks, so its centre is a mean and needn't be a level. Weight in a distant band can pull a mark far out, and the centre too.", "Densities of states are of both spins, and are converged to about 5%, except beside narrow peaks and in dips. Those at the Fermi level are averaged over about 0.1 eV, so beside a steep edge they take in its tail.", "The rest of the states lies in shells that aren't named, such as most elements' outer s, or in no orbital, as between the atoms. Most metals' empty p shells aren't projected on, so their neighbours' counts and shares take in part of that weight.", "These states are calculated without spin–orbit coupling, which would split In 5p."], "structure": {"cell": {"a": 4.111, "c": 11.499}, "sites": [["Zn", "2a", 0, 0, 0], ["In", "2a", 0, 0, 0.4003], ["Ga", "2a", 0, 0, 0.7855], ["Ga", "4b", 0, 0.5, 0.141]], "relaxed_in": "r²SCAN", "starting_structure": "a calculated one from the Alexandria database"}, "values": {"filled_shells": {"Zn 3d": {"electrons_per_atom": 9.9, "centre_eV": -7.85, "lower_mark_eV": -8.1, "upper_mark_eV": -7.6}, "In 5s": {"electrons_per_atom": 1.5, "centre_eV": -4.09, "lower_mark_eV": -7.9, "upper_mark_eV": -0.9}, "In 5p": {"electrons_per_atom": 1.5, "centre_eV": -3.82, "lower_mark_eV": -9.0, "upper_mark_eV": -0.7}, "Ga 4s": {"electrons_per_atom": 1.2, "centre_eV": -6.07, "lower_mark_eV": -10.2, "upper_mark_eV": -1.6}, "Ga 4p": {"electrons_per_atom": 2.2, "centre_eV": -3.95, "lower_mark_eV": -8.7, "upper_mark_eV": -0.8}}, "states_at_the_fermi_level_per_eV_per_atom": 0.31, "mean_states_per_eV_per_atom_in_ranges_from_the_fermi_level": {"−1.5 to 0 eV": 0.36, "−0.3 to 0 eV": 0.31, "0 to 0.3 eV": 0.33, "0 to 1.5 eV": 0.35}, "shares_at_the_fermi_level_percent": {"Ga 4p": 51, "Ga 4s": 15, "In 5p": 13, "In 5s": 12, "Zn 3d": 1, "the rest": 8}, "states_at_the_fermi_level_per_eV_per_atom_of_its_element": {"Zn 3d": 0.011, "In 5s": 0.19, "In 5p": 0.21, "Ga 4s": 0.079, "Ga 4p": 0.27}}, "ground_state": {"method": "r²SCAN", "program": "our DFT code", "energy_above_hull_meV_per_atom": 50, "magnetic_order": "none"}, "notes_on_the_results": {"notes": ["Within 1.5 eV of the Fermi level the density of states, per eV and atom and averaged over about 0.1 eV, is highest (0.44) at −1.35 eV. Within 1.5 eV of the Fermi level it is lowest (0.27) at −0.45 eV.", "The remaining notes are on the crystal's structure and ground state.", "The crystal's relaxation began in space group Cm with 5 atoms in the primitive cell, and ended within 0.03 Å of the higher symmetry of space group I4mm."]}, "run_times": {"this_property": ["Our DFT code, r²SCAN single point with density of states (5 atoms, 486 k-points, 3,468-point k-mesh for the density of states): 30 s on 16 vCPUs (AMD EPYC)."]}}